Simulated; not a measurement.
{"series": "β-Hydride elimination from NHMe in Ge(NHMe)Z3, in the gas", "what_changes": "the ligand Z, which stays", "about": "These values are gathered from the members' own records, and the series may have further members that aren't given here. A pair of members is compared in the methods that have both. The methods disagree on it if two put it in opposite orders, each by more than any stated margin, and it's otherwise too close to tell if one is within that margin. Signs are counted likewise. A percentage is null where the mean size is within the margin. Agreement between methods doesn't show that they're right.", "quantities": [{"quantity": "the reaction's enthalpy at 298 K, in kJ/mol", "methods_and_checks": ["Single points, in Gaussian bases, on PBE0-D3(BJ) structures, with shared vibrational and spin–orbit terms. CCSD(T) is in a triple-zeta basis, with MP2's correction to quadruple zeta. A member may never have been made. The check that follows covers only the members that are marked as within it. On 16 measured enthalpies of reductive elimination (of H2, CH4, SiH4 or a halogen, mostly from groups 13 and 14), ωB97M-V is off by a mean of 11 kJ/mol (3.7%), and passes the marks that were set beforehand."], "members": [{"member": "GeH3(NHMe) (Z = H)", "ωB97M-V": 99.3, "PBE0-D3(BJ)": 111.2, "r²SCAN-D4": 103.8, "ωB97M(2)": 101.1, "CCSD(T)": 96.4}, {"member": "GeMe3(NHMe) (Z = Me)", "ωB97M-V": 116.3, "PBE0-D3(BJ)": 126.8, "r²SCAN-D4": 120.5, "ωB97M(2)": 117.7, "CCSD(T)": 113.9}, {"member": "GeCl3(NHMe) (Z = Cl)", "ωB97M-V": 128.8, "PBE0-D3(BJ)": 140.2, "r²SCAN-D4": 135.2, "ωB97M(2)": 131.9, "CCSD(T)": 127.3}, {"member": "Ge(NHMe)4 (Z = NHMe, methylamido)", "ωB97M-V": 128.2, "PBE0-D3(BJ)": 138.3, "r²SCAN-D4": 132.2, "ωB97M(2)": 129.6, "CCSD(T)": 126.4}], "agreement": {"margin": 4.0, "all methods": {"on_each_member's_sign": {"agree": 4, "disagree": 0}, "on_each_pair's_order": {"agree": 5, "disagree": 0, "too_close_to_tell": 1}}, "PBE0-D3(BJ) against ωB97M-V": {"on_each_member's_sign": {"agree": 4, "disagree": 0}, "on_each_pair's_order": {"agree": 5, "disagree": 0, "too_close_to_tell": 1}, "mean_difference": 11.0, "mean_absolute_difference_as_percent_of_the_mean_size": 9.3, "mean_absolute_difference_in_changes_between_members_as_percent_of_their_mean_size": 6.3}, "r²SCAN-D4 against ωB97M-V": {"on_each_member's_sign": {"agree": 4, "disagree": 0}, "on_each_pair's_order": {"agree": 5, "disagree": 0, "too_close_to_tell": 1}, "mean_difference": 4.77, "mean_absolute_difference_as_percent_of_the_mean_size": 4.0, "mean_absolute_difference_in_changes_between_members_as_percent_of_their_mean_size": 7.5}, "ωB97M(2) against ωB97M-V": {"on_each_member's_sign": {"agree": 4, "disagree": 0}, "on_each_pair's_order": {"agree": 5, "disagree": 0, "too_close_to_tell": 1}, "mean_difference": 1.93, "mean_absolute_difference_as_percent_of_the_mean_size": 1.6, "mean_absolute_difference_in_changes_between_members_as_percent_of_their_mean_size": 5.5}, "CCSD(T) against ωB97M-V": {"on_each_member's_sign": {"agree": 4, "disagree": 0}, "on_each_pair's_order": {"agree": 5, "disagree": 0, "too_close_to_tell": 1}, "mean_difference": -2.15, "mean_absolute_difference_as_percent_of_the_mean_size": 1.8, "mean_absolute_difference_in_changes_between_members_as_percent_of_their_mean_size": 4.8}}}, {"quantity": "the saddle point's enthalpy over the separate reactants at 298 K, in kJ/mol", "methods_and_checks": ["Single points, in Gaussian bases, on PBE0-D3(BJ) structures, with shared vibrational and spin–orbit terms. CCSD(T) is in a triple-zeta basis, with MP2's correction to quadruple zeta. A member may never have been made. The check that follows covers only the members that are marked as within it. A check on 9 measured activation energies (of β-hydride elimination from alkyls of B, Al and Ga, and of the decay of SiH4, Si2H6 and GeH4) missed its marks, as only 5 gave a saddle in PBE0. With ωB97M-V added for such saddles, 9 of the same cases give one, and ωB97M-V is off by a mean of 10 kJ/mol (6.3%), and most on Si2H6, whose saddle lies under its products. Its changes between like molecules are 83% off, and too few are clear for a verdict."], "members": [{"member": "GeH3(NHMe) (Z = H)", "ωB97M-V": 343.9, "PBE0-D3(BJ)": 335.0, "r²SCAN-D4": 326.0, "ωB97M(2)": 351.4, "CCSD(T)": 349.2}, {"member": "GeMe3(NHMe) (Z = Me)", "ωB97M-V": 315.1, "PBE0-D3(BJ)": 306.9, "r²SCAN-D4": 298.1, "ωB97M(2)": 321.2, "CCSD(T)": 321.5}, {"member": "GeCl3(NHMe) (Z = Cl)", "ωB97M-V": 318.4, "PBE0-D3(BJ)": 309.8, "r²SCAN-D4": 298.5, "ωB97M(2)": 325.0, "CCSD(T)": 324.7}, {"member": "Ge(NHMe)4 (Z = NHMe, methylamido)", "ωB97M-V": 308.0, "PBE0-D3(BJ)": 299.5, "r²SCAN-D4": 284.6, "ωB97M(2)": 310.9, "CCSD(T)": 311.9}], "agreement": {"margin": 4.0, "all methods": {"on_each_member's_sign": {"agree": 4, "disagree": 0}, "on_each_pair's_order": {"agree": 5, "disagree": 0, "too_close_to_tell": 1}}, "PBE0-D3(BJ) against ωB97M-V": {"on_each_member's_sign": {"agree": 4, "disagree": 0}, "on_each_pair's_order": {"agree": 5, "disagree": 0, "too_close_to_tell": 1}, "mean_difference": -8.55, "mean_absolute_difference_as_percent_of_the_mean_size": 2.7, "mean_absolute_difference_in_changes_between_members_as_percent_of_their_mean_size": 2.0}, "r²SCAN-D4 against ωB97M-V": {"on_each_member's_sign": {"agree": 4, "disagree": 0}, "on_each_pair's_order": {"agree": 5, "disagree": 0, "too_close_to_tell": 1}, "mean_difference": -19.5, "mean_absolute_difference_as_percent_of_the_mean_size": 6.1, "mean_absolute_difference_in_changes_between_members_as_percent_of_their_mean_size": 19.1}, "ωB97M(2) against ωB97M-V": {"on_each_member's_sign": {"agree": 4, "disagree": 0}, "on_each_pair's_order": {"agree": 5, "disagree": 0, "too_close_to_tell": 1}, "mean_difference": 5.77, "mean_absolute_difference_as_percent_of_the_mean_size": 1.8, "mean_absolute_difference_in_changes_between_members_as_percent_of_their_mean_size": 12.9}, "CCSD(T) against ωB97M-V": {"on_each_member's_sign": {"agree": 4, "disagree": 0}, "on_each_pair's_order": {"agree": 5, "disagree": 0, "too_close_to_tell": 1}, "mean_difference": 5.47, "mean_absolute_difference_as_percent_of_the_mean_size": 1.7, "mean_absolute_difference_in_changes_between_members_as_percent_of_their_mean_size": 7.7}}}]}